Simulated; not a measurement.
{"formula": "VCr3Al2", "space_group": "P4mm", "property": "electric field gradients and quadrupole couplings", "method": {"name": "r²SCAN", "program": "dft", "known_error": "In our tests on 74 crystals, none a known magnet or with a U, 83 quadrupole couplings lay typically 10% from the measured ones, but small ones can be far off, and in four salts with nearly degenerate d orbitals Fe's Mössbauer splittings were mostly 1.6 to 3 times too large."}, "notes": ["The gradients are for atoms at rest. Vzz is the tensor's principal value of largest size. A coupling is the size of eQVzz/h, for the isotope's tabulated quadrupole moment Q (Stone, IAEA, INDC(NDS)-0833, 2021). A site's number counts its element's sites in the structure's order.", "The gradients are those of the magnetic state, whose order, uneven filling of the orbitals or slight distortion can give a site a gradient or an asymmetry that the structure's symmetry forbids. Where it makes a site's atoms differ, the largest is given. An NQR line leaves out the hyperfine field of that order, which would split it.", "The remaining notes are on the crystal's structure and ground state.", "r²SCAN puts the magnetic metals Cr, Fe and Co too low in energy beside many of their compounds, so one that has been made can seem unstable, most of all where that element is among its competing phases.", "r²SCAN can give a metal moments that are too large, or that the real one lacks, and can choose the wrong order."], "caution": "Some of these results are doubtful; see the notes after them.", "structure": {"cell": {"a": 3.047, "c": 8.826}, "sites": [["V", "1a", 0, 0, 0], ["Cr", "1a", 0, 0, 0.3601], ["Cr", "1b", 0.5, 0.5, 0.5052], ["Cr", "1b", 0.5, 0.5, 0.8598], ["Al", "1a", 0, 0, 0.6863], ["Al", "1b", 0.5, 0.5, 0.1796]], "relaxed_in": "r²SCAN", "starting_structure": "a guess, made by putting other elements into another crystal's structure, and relaxing or resizing it with learned potentials"}, "values": {"sites": {"V": {"Vzz_1e21_V_per_m2": 2.12, "asymmetry": 0.0, "isotope": "51V", "quadrupole_coupling_size_MHz": 2.67, "highest_NQR_line_MHz": 0.572}, "Cr1": {"Vzz_1e21_V_per_m2": -1.44, "asymmetry": 0.0, "isotope": "53Cr", "quadrupole_coupling_size_MHz": 5.22, "highest_NQR_line_MHz": 2.61}, "Cr2": {"Vzz_1e21_V_per_m2": -1.39, "asymmetry": 0.0, "isotope": "53Cr", "quadrupole_coupling_size_MHz": 5.06, "highest_NQR_line_MHz": 2.53}, "Cr3": {"Vzz_1e21_V_per_m2": 1.02, "asymmetry": 0.0, "isotope": "53Cr", "quadrupole_coupling_size_MHz": 3.7, "highest_NQR_line_MHz": 1.85}, "Al1": {"Vzz_1e21_V_per_m2": -1.27, "asymmetry": 0.0, "Vzz_axis": "along c (along its bonds to Cr and V)", "isotope": "27Al", "quadrupole_coupling_size_MHz": 4.49, "highest_NQR_line_MHz": 1.35}, "Al2": {"Vzz_1e21_V_per_m2": -0.89, "asymmetry": 0.0, "Vzz_axis": "along c (towards a neighbouring Cr)", "isotope": "27Al", "quadrupole_coupling_size_MHz": 3.16, "highest_NQR_line_MHz": 0.949}}}, "ground_state": {"method": "r²SCAN", "program": "dft", "energy_above_hull_meV_per_atom": 36, "magnetic_order": "ferrimagnetic"}, "notes_on_the_results": {"notes": ["By Löwdin's projections, Al1's p orbital along the axis of Vzz holds 0.91 electrons, and the two across it 0.79 each on average; Al2's p orbital along the axis of Vzz holds 0.91 electrons, and the two across it 0.82 each on average. These counts move charge from anions to cations, so they compare only between sites with like neighbours, and to about 0.03 electron. In our tests an imbalance of under 0.2 electron followed the gradient poorly.", "At V, Cr1, Cr2 and Cr3, a coarser mesh of k-points may change the gradient by up to a quarter, or by 0.04 × 10²¹ V/m² where it is small."]}, "run_times": {"this_property": ["r²SCAN single point with electric field gradients, 2 runs (6 atoms, spin-polarised): 35 s (2,250 k-points) and 56 s (4,704 k-points) on 16 vCPUs (AMD EPYC).", "r²SCAN single point (6 atoms, 1,024 k-points, spin-polarised): 87 s on 4 vCPUs (AMD EPYC).", "Together these used 30 vCPU-minutes."]}}